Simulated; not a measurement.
{"formula": "AuSc4N3", "space_group": "P6_3/mmc", "property": "plasma frequency and Fermi velocity", "method": {"name": "r²SCAN", "program": "The DFT code and BoltzTraP2 26.3.1", "known_error": "In our tests on 28 metals, its plasma frequencies missed the measured ones by 13% in the median and were mostly too high, most of all in the magnets Fe and FeSn, at 1.7 and 2.6 times the measured."}, "notes": ["BoltzTraP2 interpolated the bands from 616 irreducible k-points. The sums over the Fermi surface are at 300 K, without spin–orbit coupling. The plasma frequency is Drude's, unscreened. All electrons are taken to have one mean free path λ, which isn't calculated. Correlations that make electrons heavier are left out.", "These are the figures of the magnetic order that is given, and can change much with that order."], "caution": "The crystal's structure or ground state is in some doubt; see the notes after the results.", "values": {"plasma_frequency_eV": 3.24, "rms_fermi_velocity_1e5_m_per_s": 4.0, "resistivity_times_mean_free_path_1e-16_ohm_m2": 22.2, "lowest_plasma_frequency_eV": 1.8, "highest_plasma_frequency_eV": 3.76, "resistivity_times_mean_free_path_along_best_axis_1e-16_ohm_m2": 17.5, "resistivity_times_mean_free_path_along_worst_axis_1e-16_ohm_m2": 48.0, "spin_polarisation_of_current_percent": 1}, "structure": {"cell": {"a": 3.206, "c": 24.328}, "sites": [["Au", "2c", "1/3", "2/3", 0.25], ["Sc", "4e", 0, 0, 0.1564], ["Sc", "4f", "1/3", "2/3", 0.0518], ["N", "2a", 0, 0, 0], ["N", "4f", "1/3", "2/3", 0.6085]], "relaxed_in": "r²SCAN", "starting_structure": "a calculated one from the Open Quantum Materials Database"}, "ground_state": {"method": "r²SCAN", "program": "dft", "energy_above_hull_meV_per_atom": 83, "magnetic_order": "ferromagnetic", "kind_of_order_is_decided_in_this_method": false}, "notes_on_the_results": {"notes": ["The plasma frequency is 3.76 eV in the ab plane and 1.80 along c, with a root mean square of 3.24.", "The resistivity times λ is 17.5 × 10⁻¹⁶ Ω m² in the ab plane and 48.0 along c, with a harmonic mean of 22.2.", "The mean plasma frequency is 2.30 eV for the majority spin and 2.28 eV for the minority spin, which add in squares. In these sums the two spins have 0.11 and 0.23 states per eV and atom, with root-mean-square velocities of 5.02 and 3.42 × 10⁵ m/s. With one relaxation time, the current's spin polarisation is 1%, in favour of the majority spin.", "The remaining notes are on the crystal's structure and ground state.", "The magnetic order is undecided, since a rougher run with opposed spins, which are slight within the atomic spheres, ended near or below parallel spins and wasn't followed up. DFT often gives a metal weak moments that the real one lacks, so this one's may not be real."]}, "run_times": {"this_property": ["r²SCAN single point with band energies, 7 runs (16 atoms, 450 k-points, spin-polarised): from 20 s (bands at 54 k-points) to 48 s (bands at 616 k-points) on 16 vCPUs, summing to 4.6 min.", "BoltzTraP2, band interpolation and Boltzmann transport, 4 runs (16 atoms, 9 bands): from 8 s (54 irreducible k-points) to 10 s (616 irreducible k-points) on 4 vCPUs (Intel Xeon), summing to 35 s.", "Together these used 76 vCPU-minutes."]}}